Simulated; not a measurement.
{"formula": "NiPdGaF6", "space_group": "C2/c", "property": "phonon spectrum", "method": {"name": "harmonic phonons by finite displacements in r²SCAN+U", "program": "The DFT code for the forces and phonopy 4.13 for the interpolation, with our own scripts for the force constants and sums", "known_error": "In our tests of r²SCAN on magnetic insulators, mostly with a U, the highest optical frequency at Γ, without any longitudinal shift, was typically 1% from the measured one and at worst 35% (17 crystals), and the entropy, which lacks the spins' part, up to 22% too low (4)."}, "notes": ["The force constants are from frozen waves at 6 distinct wavevectors, on a superlattice that is at least 10 Å across.", "The LO–TO splitting is from Born charges and ε∞ found by perturbation theory with PBEsol+U, on the crystal as relaxed in PBEsol+U, with a U of 6.2 eV on Ni and 3.5 eV on Pd, so the longitudinal modes and the highest frequency are less sure than the rest.", "The optical frequencies at Γ are without the shift of the longitudinal modes.", "The sums over the modes are given whether or not the crystal survives to each temperature, and leave out anharmonicity, thermal expansion and the spins' part.", "An instability between the calculated wavevectors could be missed, as could a weak one to a uniform strain.", "The Debye temperature is that of a Debye spectrum with the same mean frequency, and can lie far from the usual one, which rests on the sound waves.", "The dispersion's lines are in the reciprocal axes of the conventional cell, and run from Γ up to the wave that doubles the primitive cell. A point with * is interpolated, which is least sure for the lowest branches, and can make a real mode imaginary. At ζ = 0 the longitudinal modes have their shift for that direction.", "Wavevectors q are in the reciprocal axes of the conventional cell. After ≡ comes the shortest equivalent one.", "The remaining notes are on the crystal's structure and ground state.", "r²SCAN+U can choose the wrong magnetic order, or give one to a crystal that really has none."], "caution": "The crystal's structure or ground state is in some doubt; see the notes after the results.", "values": {"has_imaginary_modes": false, "highest_frequency_cm-1": 560, "optical_frequencies_at_gamma_cm-1": [44, 48, 70, 75, 81, 110, 120, 129, 133, 139, 141, 144, 145, 154, 158, 197, 205, 210, 212, 221, 222, 222, 224, 271, 273, 274, 275, 309, 318, 319, 333, 334, 360, 368, 373, 377, 384, 384, 393, 402, 417, 445, 449, 450, 463, 485, 499, 522, 523, 524, 538], "highest_longitudinal_frequency_at_gamma_cm-1": 560, "frequencies_at_zone_boundary_cm-1": {"q = (0, 0, 1/2)": [22, 22, 30, 30, 55, 55, 79, 79, 121, 121, 130, 130, 138, 138, 146, 146, 157, 157, 202, 202, 211, 211, 220, 220, 225, 225, 272, 272, 274, 274, 313, 313, 326, 326, 348, 348, 371, 371, 384, 384, 385, 385, 418, 418, 447, 447, 476, 476, 501, 501, 524, 524, 538, 538], "q = (1/2, 1/2, 0)": [45, 57, 58, 66, 71, 81, 86, 92, 102, 109, 117, 134, 138, 151, 153, 162, 165, 169, 181, 189, 194, 201, 204, 211, 217, 230, 253, 259, 278, 282, 324, 331, 337, 344, 352, 366, 375, 380, 388, 390, 393, 409, 413, 423, 437, 444, 460, 461, 485, 498, 523, 527, 535, 543], "q = (1/2, 1/2, 1/2)": [48, 56, 65, 66, 71, 75, 84, 85, 110, 113, 125, 126, 137, 149, 156, 159, 167, 168, 185, 189, 192, 194, 209, 213, 220, 226, 255, 257, 280, 280, 325, 330, 339, 342, 358, 360, 369, 382, 389, 393, 396, 397, 422, 427, 435, 447, 456, 462, 479, 501, 524, 526, 535, 542], "q = (1, 0, 0) ≡ (0, 1, 0)": [54, 55, 61, 69, 73, 80, 81, 91, 102, 108, 110, 132, 139, 148, 161, 172, 172, 175, 184, 191, 192, 198, 204, 207, 213, 223, 253, 263, 272, 275, 328, 331, 334, 342, 350, 363, 376, 385, 387, 391, 406, 417, 420, 428, 438, 447, 454, 457, 482, 506, 524, 526, 526, 528], "q = (1, 0, 1/2) ≡ (0, 1, 1/2)": [57, 57, 67, 67, 77, 77, 79, 79, 106, 106, 122, 122, 142, 142, 167, 167, 173, 173, 188, 188, 196, 196, 210, 210, 213, 213, 259, 259, 273, 273, 330, 330, 335, 335, 357, 357, 381, 381, 388, 388, 411, 411, 429, 429, 439, 439, 457, 457, 492, 492, 524, 524, 528, 528]}, "dispersion_cm-1": {"(ζ, 0, 0)": {"ζ = 0": [0, 0, 0, 44, 48, 71, 75, 81, 110, 120, 131, 133, 139, 141, 145, 145, 154, 158, 197, 205, 210, 212, 221, 222, 222, 237, 271, 273, 274, 275, 309, 318, 324, 333, 334, 361, 368, 373, 377, 384, 384, 395, 417, 445, 449, 450, 463, 469, 485, 499, 523, 524, 538, 555], "ζ = 1/2*": [56, 56, 67, 67, 83, 84, 90, 98, 99, 104, 122, 123, 136, 136, 142, 156, 167, 169, 177, 184, 194, 198, 212, 224, 237, 241, 250, 250, 270, 274, 324, 324, 343, 345, 352, 363, 371, 379, 388, 391, 403, 404, 418, 426, 439, 444, 451, 461, 490, 495, 525, 526, 533, 544], "ζ = 1": [54, 55, 61, 69, 73, 80, 81, 91, 102, 108, 110, 132, 139, 148, 161, 172, 172, 175, 184, 191, 192, 198, 204, 207, 213, 223, 253, 263, 272, 275, 328, 331, 334, 342, 350, 363, 376, 385, 387, 391, 406, 417, 420, 428, 438, 447, 454, 457, 482, 506, 524, 526, 526, 528]}, "(0, ζ, 0)": {"ζ = 0": [0, 0, 0, 44, 48, 70, 76, 81, 114, 120, 129, 135, 139, 141, 144, 145, 154, 158, 197, 205, 210, 212, 221, 222, 224, 234, 271, 273, 275, 278, 309, 318, 319, 333, 336, 360, 368, 373, 377, 384, 393, 402, 417, 445, 448, 450, 453, 463, 499, 521, 522, 523, 526, 538], "ζ = 1/2*": [31, 40, 56, 60, 67, 80, 82, 101, 109, 112, 113, 125, 131, 135, 149, 155, 156, 162, 195, 199, 200, 206, 223, 228, 228, 232, 258, 261, 267, 271, 323, 326, 333, 334, 343, 355, 375, 381, 387, 392, 398, 404, 418, 438, 442, 452, 454, 472, 477, 514, 524, 524, 527, 531], "ζ = 1": [54, 55, 61, 69, 73, 80, 81, 91, 102, 108, 110, 132, 139, 148, 161, 172, 172, 175, 184, 191, 192, 198, 204, 207, 213, 223, 253, 263, 272, 275, 328, 331, 334, 342, 350, 363, 376, 385, 387, 391, 406, 417, 420, 428, 438, 447, 454, 457, 482, 506, 524, 526, 526, 528]}, "(0, 0, ζ)": {"ζ = 0": [0, 0, 0, 44, 48, 71, 75, 81, 110, 126, 131, 133, 139, 141, 145, 146, 154, 159, 197, 206, 210, 212, 221, 222, 222, 224, 271, 273, 274, 275, 309, 318, 319, 333, 334, 361, 368, 373, 377, 384, 384, 395, 417, 419, 445, 449, 463, 485, 499, 502, 523, 524, 537, 538], "ζ = 1/4*": [13, 13, 25, 38, 44, 72, 74, 79, 114, 125, 131, 131, 139, 139, 145, 146, 155, 158, 198, 205, 210, 212, 220, 221, 224, 225, 271, 273, 274, 275, 311, 316, 322, 330, 339, 357, 369, 372, 379, 384, 384, 392, 417, 419, 446, 448, 467, 482, 500, 501, 524, 524, 537, 538], "ζ = 1/2": [22, 22, 30, 30, 55, 55, 79, 79, 121, 121, 130, 130, 138, 138, 146, 146, 157, 157, 202, 202, 211, 211, 220, 220, 225, 225, 272, 272, 274, 274, 313, 313, 326, 326, 348, 348, 371, 371, 384, 384, 385, 385, 418, 418, 447, 447, 476, 476, 501, 501, 524, 524, 538, 538]}}, "density_of_states": {"bin_width_cm-1": 40, "percent_of_modes": [1, 10, 9, 11, 8, 9, 7, 1, 10, 10, 6, 7, 3, 7]}, "mean_frequency_cm-1": 274, "mean_frequency_by_element_cm-1": {"Ni": 232, "Pd": 104, "Ga": 252, "F": 312}, "debye_temperature_of_the_mean_frequency_K": 525, "widest_gap_cm-1": 27, "branch_groups": [{"branches": 30, "range_cm-1": [0, 282], "kinetic_energy_percent": {"F": 52, "Pd": 20, "Ni": 14, "Ga": 14}}, {"branches": 24, "range_cm-1": [309, 560], "kinetic_energy_percent": {"F": 85}}], "zero_point_energy_meV_per_atom": 50.9, "vibrational_free_energy_meV_per_atom": {"50 K": 50, "100 K": 48, "200 K": 35, "298 K": 13, "600 K": -93, "1000 K": -291}, "vibrational_entropy_J_per_K_mol_atoms": {"50 K": 2.5, "100 K": 7.6, "200 K": 17.3, "298 K": 25.1, "600 K": 41.0, "1000 K": 53.4}, "isochoric_heat_capacity_J_per_K_mol_atoms": {"50 K": 4.6, "100 K": 10.3, "200 K": 17.8, "298 K": 21.0, "600 K": 23.8, "1000 K": 24.5}, "isochoric_specific_heat_at_298_K_J_per_g_K": 0.543, "mean_on_site_force_constant_N_per_m": {"Ni": 239, "Pd": 87, "Ga": 360, "F": 131}, "rms_displacement_along_one_axis_at_298_K_Å": {"Ni": 0.104, "Pd": 0.112, "Ga": 0.101, "F": 0.126}, "rms_displacement_along_one_axis_at_0_K_Å": {"Ni": 0.044, "Pd": 0.043, "Ga": 0.041, "F": 0.064}, "rms_displacement_by_axis_at_298_K_Å": {"Ni": {"a": 0.091, "b": 0.096, "c": 0.123}, "Pd": {"a": 0.11, "b": 0.122, "c": 0.104}, "Ga": {"a": 0.093, "b": 0.092, "c": 0.117}, "F": {"a": 0.119, "b": 0.122, "c": 0.137}}}, "structure": {"cell": {"a": 5.18, "b": 9.058, "c": 10.263, "beta": 94.54}, "sites": [["Ni", "4e", 0, 0.3722, 0.25], ["Pd", "4a", 0, 0, 0], ["Ga", "4e", 0, 0.7057, 0.25], ["F", "8f", 0.1499, 0.4538, 0.8523], ["F", "8f", 0.1867, 0.1472, 0.8552], ["F", "8f", 0.2151, 0.2221, 0.3497]], "relaxed_in": "r²SCAN+U (U = 2.4 eV on Ni)", "starting_structure": "a calculated one from the Alexandria database"}, "ground_state": {"method": "r²SCAN+U", "program": "dft", "energy_above_hull_meV_per_atom": 139, "magnetic_order": "antiferromagnetic", "kind_of_order_is_decided_in_this_method": false}, "notes_on_the_results": {"notes": ["The zone's boundary is listed only where a wave doubles the cell. The softest mode there has 38% of its kinetic energy on F, 24% on Ga, 20% on Pd and 19% on Ni.", "The forces are those of its calculated antiferromagnetic order at 0 K.", "The remaining notes are on the crystal's structure and ground state.", "The crystal's relaxation began in space group P-31c with 18 atoms in the primitive cell, and didn't keep that symmetry.", "The magnetic order is undecided, since the lowest states are too close to rank with confidence.", "The gap depends on the order: in r²SCAN+U and on the same k-points, another state, with a net moment of 1.0 μB per formula unit, has a gap that is 0.08 eV narrower.", "The crystal has moments on Pd, which has no U, and in our tests on such compounds the gap in r²SCAN+U was typically a third of HSE06's."]}, "run_times": {"this_property": ["r²SCAN+U single point, 134 runs (spin-polarised): from 30 s (36 atoms, 64 k-points) to 2.0 min (72 atoms, 32 k-points) on 16 vCPUs (AMD EPYC), summing to 2.8 h.", "PBEsol+U single point, 2 runs (36 atoms, 24 k-points, spin-polarised): 44 to 48 s each on 4 vCPUs (AMD EPYC).", "PBEsol+U single point (36 atoms, 90 k-points, spin-polarised): 27 s on 16 vCPUs (AMD EPYC).", "PBEsol+U search for the lowest filling of the orbitals (36 atoms, 6 k-points, spin-polarised, light settings): 2.4 min on 4 vCPUs (AMD EPYC).", "PBEsol+U relaxation (36 atoms, 24 k-points, spin-polarised, 7 steps): 38 s on 16 vCPUs (AMD EPYC).", "PBEsol+U single point with band energies, 2 runs (36 atoms, 90 k-points, spin-polarised): 31 s (bands at 15 k-points) and 51 s (bands at 74 k-points) on 16 vCPUs (AMD EPYC).", "PBEsol+U DFPT permittivity and Born charges with their ground state (36 atoms, 45 k-points, further k-points of its own for the field's response, spin-polarised): 1.8 min on 16 vCPUs (AMD EPYC).", "phonopy, phonon spectrum and thermal properties from given force constants (18 atoms): 22 s on 4 vCPUs (Intel Xeon).", "phonopy, phonon density of states from given force constants (18 atoms): 10 s on 4 vCPUs (Intel Xeon).", "phonopy, phonon dispersion from given force constants (18 atoms): 1 s on 4 vCPUs (Intel Xeon).", "Together these used 47 vCPU-hours."]}}